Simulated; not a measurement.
{"formula": "Zr5AlSn3", "space_group": "P6_3/mcm", "property": "relaxed structure and formation energy", "method": {"name": "r²SCAN", "program": "dft", "known_error": "On alloys and other crystals with few anions or none in our tests, it missed measured formation enthalpies by 0.05 eV per atom and volumes by 1.5% on average. Its competing phases and elements may have used one too. Put on one zero, their energies agreed within 0.13 meV per atom in nine of ten, but about one magnetic run in fifty ended in another state."}, "notes": ["A learned potential took the relaxation's first steps, and DFT finished it. No distortion of lower symmetry was looked for, except any that an order of spins or orbitals brings, so the crystal may be unstable against one.", "The values with spin–orbit coupling rest on a further run, with no atom moved. All the others leave it out.", "The hull is built from a list of measured and predicted phases of these elements, in the same method. Most of those were relaxed by a learned potential and then loosely by DFT, which in a few left the potential's cell as it was.", "In our tests the cohesive energies of 22 transition metals missed by 0.4 eV per atom on average, and a compound carries its elements' errors in proportion.", "The states at the Fermi level are averaged over about 0.1 eV.", "A label such as Zr1 counts that element's sites, in the structure's order.", "The formation energy is relative to ω-Zr (lower in r²SCAN than its usual form), fcc Al and grey Sn.", "Our list of phases has no other structure of this formula, so none was compared.", "r²SCAN puts grey tin, the reference for Sn, about 0.1 eV per atom too far below white tin, the metal (against the real difference in Mehl et al., arXiv:2010.07168). So a metal's formation energy can be about 0.1 eV too high for each Sn atom, as our fit to measured intermetallics also finds, with a wide scatter. That changes its energy above the hull only where elemental Sn is a competing phase."], "values": {"formation_energy_eV_per_atom": -0.656, "energy_above_hull_meV_per_atom": 0, "cohesive_energy_eV_per_atom": 5.3, "band_gap_eV": 0.0, "states_at_fermi_level_per_eV_per_atom": 0.64, "unenhanced_sommerfeld_coefficient_mJ_per_K2_per_mol_of_atoms": 1.51, "density_g_per_cm3": 7.19, "volume_Å3_per_atom": 21.53, "magnetic_order": "none", "formation_energy_with_spin_orbit_eV_per_atom": -0.658, "band_gap_with_spin_orbit_eV": 0.0, "states_at_fermi_level_with_spin_orbit_per_eV_per_atom": 0.64, "dimensions_of_bonding": 3, "is_polar": false, "nearest_neighbours_Å": {"Zr–Al": 2.77, "Zr–Zr": 2.95, "Zr–Sn": 2.99}, "neighbours": {"Zr1": "8 Zr (2 at 2.95 and 6 at 3.54 Å) and 6 Sn at 3.08 Å", "Zr2": "2 Al at 2.77 Å, 5 Sn (2 at 2.99, 1 at 3.01 and 2 at 3.12 Å) and 8 Zr (4 at 3.54 and 4 at 3.77 Å)", "Al": "6 Zr at 2.77 Å and 2 Al at 2.95 Å", "Sn": "9 Zr at 2.99 to 3.12 Å and 2 Sn at 3.56 Å"}, "shortest_distances_of_other_pairs_Å": {"Al–Sn": 3.67}, "lowest_mixture_of_other_formulas": [{"formula": "Zr5Sn3", "space_group": "P6_3/mcm", "share_of_atoms": 0.533, "formation_energy_eV_per_atom": -0.633, "structure_is_from": "the Materials Project"}, {"formula": "Zr5Sn4", "space_group": "P6_3/mcm", "share_of_atoms": 0.3, "formation_energy_eV_per_atom": -0.65, "structure_is_from": "the Materials Project"}, {"formula": "ZrAl2", "space_group": "P6_3/mmc", "share_of_atoms": 0.167, "formation_energy_eV_per_atom": -0.607, "structure_is_from": "the Materials Project"}], "energy_above_that_mixture_meV_per_atom": -23}, "measured": ["Measured at an unlisted temperature: a = 8.655 Å and c = 5.871 Å (Kwon and Corbett, Chemistry of Materials 4, 1348, 1992; COD 4002357). The relaxed volume is 1.7% larger. In the measured cell, the relaxed fractional coordinates put every atom within 0.03 Å of its measured place.", "Measured: volume 21.16 Å³/atom (diffraction)."], "structure": {"cell": {"a": 8.712, "c": 5.895}, "sites": [["Zr", "4d", "1/3", "2/3", 0], ["Zr", "6g", 0.2692, 0, 0.25], ["Al", "2b", 0, 0, 0], ["Sn", "6g", 0.6141, 0, 0.25]], "relaxed_in": "r²SCAN", "before_relaxation": {"source": "a measured one from the Crystallography Open Database", "space_group": "P6_3/mcm", "cell": {"a": 8.655, "c": 5.871}, "sites": [["Zr", "4d", "1/3", "2/3", 0], ["Zr", "6g", 0.2657, 0, 0.25], ["Al", "2b", 0, 0, 0], ["Sn", "6g", 0.6127, 0, 0.25]]}}, "notes_on_the_results": {"notes": ["The relaxed crystal is itself among the listed phases, one from the Materials Project, and the Materials Project or the COD lists a sample in its space group.", "No lower state came from starting with parallel or opposed spins."]}, "run_times": {"relaxation_and_ground_state": ["r²SCAN single point, 7 runs (18 atoms): from 16 s (96 k-points, light settings) to 39 s (96 k-points, spin-polarised, light settings) on 4 vCPUs (AMD EPYC), summing to 3.2 min.", "r²SCAN single point, 4 runs: from 7 s (18 atoms, 96 k-points, spin-polarised, light settings) to 35 s (36 atoms, 48 k-points, spin-polarised, light settings) on 16 vCPUs (AMD EPYC), summing to 82 s.", "r²SCAN relaxation (18 atoms, 175 k-points, 4 steps): 10 s on 16 vCPUs (AMD EPYC).", "r²SCAN single point with band energies (18 atoms, 175 k-points, bands at 78 k-points): 15 s on 16 vCPUs (AMD EPYC).", "r²SCAN single point with density of states (18 atoms, 80 k-points, 640-point k-mesh for the density of states): 11 s on 16 vCPUs (Intel Xeon).", "r²SCAN+SOC single point with density of states (18 atoms, 80 k-points, 640-point k-mesh for the density of states): 43 s on 16 vCPUs (AMD EPYC).", "Together these used 56 vCPU-minutes."]}}